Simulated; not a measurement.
{"formula": "AuAsOS", "space_group": "P2_1", "property": "point defect", "of": {"defect": "N on O's site", "site": ["O", "2a", 0.2971, 0.6286, 0.6151]}, "method": {"name": "HSE06 supercell at one k-point, with the atoms held where r²SCAN left them after a search in PBEsol, and corrected for its size", "program": "VASP 6.6.1, with our DFT code for the band gap and the permittivities, and pydefect 0.10.1 for the correction", "known_error": "Only two deep acceptors' levels were checked, which were 0.06 and 0.13 eV deeper than measured; it binds localised holes less deeply than our study in r²SCAN, by up to 2 eV in the widest gaps."}, "notes": ["Charges from +1 to −1 were calculated, in a supercell of 64 atoms whose images lie 11.3 Å apart. There, at one mean-value k-point, away from Γ, VASP relaxed eleven defect structures with PBEsol, and then, with r²SCAN, the best at each charge that the defect held. A relaxation stops, often at its first step in the second functional, once it is predicted to gain under 4 meV more in the first or 8 meV in the second, and that gain is counted. One that runs out of steps may have up to 50 meV left. The size correction (after Kumagai and Oba) uses a static permittivity of 6.1 to 8.6 by axis. Of two sites it is on the one that is lowest at a charge of −1, by 0.18 eV in PBEsol. Its other charges were started only there, and on another site its levels may differ.", "Only the nearest neighbours are listed, so longer bonds may be left out.", "The remaining notes are on the crystal's structure and ground state.", "In our tests on compounds of Rh, Ir, Pd, Pt or Au with oxygen or a halogen, the gap in r²SCAN was typically 30 to 50% narrower than HSE06's, which may itself be too wide.", "With spin–orbit coupling a gap in r²SCAN is usually too narrow, so it needn't be nearer the real one than the gap without."], "caution": "Some of these results are doubtful; see the notes after them.", "structure": {"cell": {"a": 6.607, "b": 4.559, "c": 12.325, "beta": 98.16}, "sites": [["Au", "2a", 0.0544, 0, 0.1866], ["Au", "2a", 0.3406, 0.2102, -0.0003], ["As", "2a", 0.0335, 0.7502, 0.5926], ["As", "2a", 0.452, 0.3899, 0.7046], ["O", "2a", 0.0804, -0.077, 0.466], ["O", "2a", 0.2971, 0.6286, 0.6151], ["S", "2a", 0.2229, 0.2003, 0.8141], ["S", "2a", 0.3598, 0.2465, 0.1874]], "relaxed_in": "r²SCAN", "starting_structure": "a calculated one from the Open Quantum Materials Database"}, "values": {"host_band_gap_eV": 2.87, "stable_charges": [0, -1], "transition_levels": [{"charges": "0/-1", "above_valence_band_eV": 0.91, "below_conduction_band_eV": 1.95}]}, "ground_state": {"method": "r²SCAN", "program": "our DFT code", "energy_above_hull_meV_per_atom": 65, "magnetic_order": "none"}, "notes_on_the_results": {"notes": ["VASP then ran HSE06 on four of the defect's structures and on the perfect cell, with the atoms held. Those are the states that were stable in r²SCAN or might become so, and the hybrid hasn't tested any other charge. The valence-band top is the perfect cell's highest level, moved by r²SCAN's step from its k-point to the true top, and the gap of 2.9 eV is HSE06's by our DFT code. These values leave out spin–orbit coupling, which narrows the ground state's gap by 0.14 eV.", "As the Fermi level rises through the gap, the defect's charge goes from 0 to −1. (0/−1) lies 0.91 eV above the valence-band top and 1.95 eV below the conduction-band bottom. No positive state was found to be stable in the gap (though the crossing (+1/0) lies only 0.09 eV inside the valence band).", "Counting from the valence-band top, the study from r²SCAN's energies, in the same gap, has (+1/0) unsettled at 0.00 eV; (0/−1) at 1.02 eV. That study's energy at a charge of 0 isn't plain r²SCAN's, whose self-interaction tends to spread a carrier. The trapped hole's energy is taken from its orbital, as calculated in the same structure without that carrier. Not all of that study's levels are settled.", "At a charge of −1, it has 2 As at 1.73 to 1.79 Å, where O had 2 As at 1.77 to 1.81 Å, and lies 0.3 Å off the site. At a charge of 0, with one unpaired electron and 43% of the atoms' spin on one N, it has 2 As at 1.73 to 1.81 Å, where O had 2 As at 1.77 to 1.81 Å, and lies 0.3 Å off the site.", "With self-interaction taken out, the study in r²SCAN traps a hole 1.02 eV from the valence-band top, at a charge of 0. Methods can differ by half an eV or more on such a carrier, even on one structure.", "At a charge of +1 at least one starting structure didn't settle, or rearranged the whole cell, and is left out.", "HSE06 often makes so wide a gap too narrow, by a few tenths of an eV or, in the widest, by over 2 eV, so levels may lie further from one edge or both than is given, and one just inside the true gap may be missed.", "The remaining notes are on the crystal's structure and ground state.", "The crystal's relaxation moved far from the starting structure."]}, "run_times": {"this_property": ["Our DFT code, r²SCAN single point (16 atoms, 32 k-points): 29 s on 4 vCPUs (Intel Xeon).", "Our DFT code, HSE06 single point with band energies (16 atoms, 32 k-points, bands at 6 k-points): 2.5 min on 16 vCPUs (AMD EPYC).", "Our DFT code, r²SCAN single point with band energies (16 atoms, 70 k-points, bands at 4 k-points): 69 s on 4 vCPUs (Intel Xeon).", "Our DFT code, r²SCAN DFPT Γ-point phonons, permittivity and Born charges with their ground state (16 atoms, 40 k-points, further k-points of its own for the field's response): 53 s on 16 vCPUs (AMD EPYC).", "pydefect, finite-size charge corrections, 23 runs: 1 to 5 s each on 4 vCPUs, summing to 63 s.", "Its runs, timed or not, include those on the perfect crystal, and the semilocal search for the defect's structures."]}}